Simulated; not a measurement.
{"formula": "RhGe13Si17P", "space_group": "P1", "property": "electric field gradients and quadrupole couplings", "method": {"name": "r²SCAN", "program": "dft", "known_error": "In our tests on 74 crystals, 83 quadrupole couplings of various elements lay typically 10% from the measured ones, and within 25% four times in five, though small ones can be far off."}, "notes": ["The gradients are for atoms at rest. Vzz is the tensor's principal value of largest size. A coupling is the size of eQVzz/h, for the isotope's tabulated quadrupole moment Q (Stone, IAEA, INDC(NDS)-0833, 2021). A site's number counts its element's sites in the structure's order."], "caution": "Some of these results are doubtful; see the notes after them.", "values": {"sites": {"Rh": {"Vzz_1e21_V_per_m2": -24.7, "asymmetry": 0.16}, "Ge1": {"Vzz_1e21_V_per_m2": 1.98, "asymmetry": 0.67, "Vzz_axis": "towards a neighbouring Ge", "isotope": "73Ge", "quadrupole_coupling_size_MHz": 9.39, "highest_NQR_line_MHz": 1.51}, "Ge2": {"Vzz_1e21_V_per_m2": 1.2, "asymmetry": 0.59, "Vzz_axis": "towards a neighbouring Ge", "isotope": "73Ge", "quadrupole_coupling_size_MHz": 5.7, "highest_NQR_line_MHz": 0.922}, "Ge3": {"Vzz_1e21_V_per_m2": 2.85, "asymmetry": 0.95, "Vzz_axis": "at 89° to its shortest bond (to Ge)", "isotope": "73Ge", "quadrupole_coupling_size_MHz": 13.5, "highest_NQR_line_MHz": 2.08}, "Ge4": {"Vzz_1e21_V_per_m2": 3.07, "asymmetry": 0.89, "Vzz_axis": "at 87° to its shortest bond (to Si)", "isotope": "73Ge", "quadrupole_coupling_size_MHz": 14.6, "highest_NQR_line_MHz": 2.26}, "Ge5": {"Vzz_1e21_V_per_m2": -2.61, "asymmetry": 0.65, "Vzz_axis": "at 45° to its shortest bond (to Rh)", "isotope": "73Ge", "quadrupole_coupling_size_MHz": 12.4, "highest_NQR_line_MHz": 1.99}, "Ge6": {"Vzz_1e21_V_per_m2": 1.55, "asymmetry": 0.8, "Vzz_axis": "at 79° to its shortest bond (to Si)", "isotope": "73Ge", "quadrupole_coupling_size_MHz": 7.35, "highest_NQR_line_MHz": 1.16}, "Ge7": {"Vzz_1e21_V_per_m2": 2.47, "asymmetry": 0.43, "Vzz_axis": "towards a neighbouring Ge", "isotope": "73Ge", "quadrupole_coupling_size_MHz": 11.7, "highest_NQR_line_MHz": 1.92}, "Ge8": {"Vzz_1e21_V_per_m2": 7.65, "asymmetry": 0.41, "Vzz_axis": "towards a neighbouring P", "isotope": "73Ge", "quadrupole_coupling_size_MHz": 36.3, "highest_NQR_line_MHz": 5.97}, "Ge9": {"Vzz_1e21_V_per_m2": 7.33, "asymmetry": 0.2, "Vzz_axis": "towards a neighbouring P", "isotope": "73Ge", "quadrupole_coupling_size_MHz": 34.8, "highest_NQR_line_MHz": 5.77}, "Ge10": {"Vzz_1e21_V_per_m2": -0.79, "asymmetry": 0.68, "Vzz_axis": "at 17° to its shortest bond (to Si)", "isotope": "73Ge", "quadrupole_coupling_size_MHz": 3.75, "highest_NQR_line_MHz": 0.602}, "Ge11": {"Vzz_1e21_V_per_m2": -2.59, "asymmetry": 0.61, "Vzz_axis": "at 17° to its shortest bond (to Si)", "isotope": "73Ge", "quadrupole_coupling_size_MHz": 12.3, "highest_NQR_line_MHz": 1.98}, "Ge12": {"Vzz_1e21_V_per_m2": 3.03, "asymmetry": 0.13, "Vzz_axis": "towards a neighbouring Ge", "isotope": "73Ge", "quadrupole_coupling_size_MHz": 14.3, "highest_NQR_line_MHz": 2.39}, "Ge13": {"Vzz_1e21_V_per_m2": 1.67, "asymmetry": 0.96, "Vzz_axis": "towards a neighbouring Ge", "isotope": "73Ge", "quadrupole_coupling_size_MHz": 7.92, "highest_NQR_line_MHz": 1.22}, "Si1": {"Vzz_1e21_V_per_m2": -0.74, "asymmetry": 0.59}, "Si2": {"Vzz_1e21_V_per_m2": -0.32, "asymmetry": 0.73}, "Si3": {"Vzz_1e21_V_per_m2": 0.85, "asymmetry": 0.14}, "Si4": {"Vzz_1e21_V_per_m2": 1.23, "asymmetry": 0.76}, "Si5": {"Vzz_1e21_V_per_m2": -0.71, "asymmetry": 0.29}, "Si6": {"Vzz_1e21_V_per_m2": -1.24, "asymmetry": 0.13}, "Si7": {"Vzz_1e21_V_per_m2": 1.31, "asymmetry": 0.93}, "Si8": {"Vzz_1e21_V_per_m2": 0.87, "asymmetry": 0.29}, "Si9": {"Vzz_1e21_V_per_m2": -3.65, "asymmetry": 0.54}, "Si10": {"Vzz_1e21_V_per_m2": 2.53, "asymmetry": 0.56}, "Si11": {"Vzz_1e21_V_per_m2": -0.94, "asymmetry": 0.79}, "Si12": {"Vzz_1e21_V_per_m2": -1.31, "asymmetry": 0.26}, "Si13": {"Vzz_1e21_V_per_m2": 1.04, "asymmetry": 0.54}, "Si14": {"Vzz_1e21_V_per_m2": -1.21, "asymmetry": 0.07}, "Si15": {"Vzz_1e21_V_per_m2": -1.22, "asymmetry": 0.56}, "Si16": {"Vzz_1e21_V_per_m2": 1.38, "asymmetry": 0.4}, "Si17": {"Vzz_1e21_V_per_m2": 1.05, "asymmetry": 0.79}, "P": {"Vzz_1e21_V_per_m2": -6.44, "asymmetry": 0.06}}}, "structure": {"cell": {"a": 6.791, "b": 10.235, "c": 10.226, "alpha": 81.72, "beta": 72.14, "gamma": 84.31}, "sites": [["Rh", "1a", -0.0054, -0.0044, -0.0104], ["Ge", "1a", 0.0297, 0.5117, 0.4957], ["Ge", "1a", 0.0244, 0.3807, 0.8818], ["Ge", "1a", 0.0391, 0.1243, 0.64], ["Ge", "1a", 0.141, 0.0864, 0.397], ["Ge", "1a", 0.1362, 0.1883, 0.0225], ["Ge", "1a", 0.1625, 0.3376, 0.6419], ["Ge", "1a", 0.5265, 0.6959, 0.4398], ["Ge", "1a", 0.5174, 0.0704, 0.321], ["Ge", "1a", 0.5156, 0.1918, 0.9488], ["Ge", "1a", 0.532, 0.5731, 0.8168], ["Ge", "1a", 0.6605, 0.1443, 0.7093], ["Ge", "1a", 0.6535, 0.2804, 0.3311], ["Ge", "1a", 0.6577, 0.6545, 0.1977], ["Si", "1a", 0.0335, 0.8827, 0.3623], ["Si", "1a", 0.0249, 0.2607, 0.2506], ["Si", "1a", 0.0387, 0.7595, 0.7501], ["Si", "1a", 0.0341, 0.6412, 0.1187], ["Si", "1a", 0.1535, 0.7181, 0.5131], ["Si", "1a", 0.1551, 0.8512, 0.122], ["Si", "1a", 0.157, 0.5871, 0.8913], ["Si", "1a", 0.1556, 0.4657, 0.258], ["Si", "1a", 0.1916, 0.9517, 0.7743], ["Si", "1a", 0.5237, 0.831, 0.061], ["Si", "1a", 0.5229, 0.4502, 0.1869], ["Si", "1a", 0.5345, 0.3219, 0.5692], ["Si", "1a", 0.55, 0.9396, 0.6796], ["Si", "1a", 0.6571, 0.5238, 0.5811], ["Si", "1a", 0.6512, 0.3972, 0.9599], ["Si", "1a", 0.6707, 0.7793, 0.8296], ["Si", "1a", 0.6693, 0.8963, 0.4488], ["P", "1a", 0.643, 0.0242, 0.0916]], "relaxed_in": "r²SCAN", "starting_structure": "a calculated one from the Open Quantum Materials Database"}, "ground_state": {"method": "r²SCAN", "program": "dft", "energy_above_hull_meV_per_atom": 76, "magnetic_order": "none"}, "notes_on_the_results": {"notes": ["By Löwdin's projections, Ge4's p orbital along the axis of Vzz holds 0.90 electrons, and the two across it 0.93 each on average; Ge8's p orbital along the axis of Vzz holds 0.78 electrons, and the two across it 0.93 each on average; Ge9's p orbital along the axis of Vzz holds 0.79 electrons, and the two across it 0.93 each on average. These counts move charge from anions to cations, so they compare only between sites with like neighbours, and to about 0.03 electron. In our tests an imbalance of under 0.2 electron followed the gradient poorly.", "At Rh, Si1, Si2, Si3, Si4, Si5, Si6, Si7, Si8, Si9, Si10, Si11, Si12, Si13, Si14, Si15, Si16, Si17 and P, a coarser mesh of k-points may change the gradient by up to a quarter, or by 0.04 × 10²¹ V/m² where it is small.", "Where the asymmetry is near 1, Vzz's sign and axis say little.", "The remaining notes are on the crystal's structure and ground state.", "The ground state's bands, in r²SCAN, touch or overlap only slightly, and that functional can close a real gap."]}, "run_times": {"this_property": ["r²SCAN single point with electric field gradients, 2 runs (32 atoms): 67 s (180 k-points) and 90 s (96 k-points) on 16 vCPUs.", "r²SCAN single point (32 atoms, 144 k-points): 2.3 min on 16 vCPUs (Intel Xeon).", "Together these used 78 vCPU-minutes."]}}